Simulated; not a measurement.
{"formula": "HfVO4F", "space_group": "C2/m", "property": "refractive index and optical absorption", "method": {"name": "r²SCAN by independent particles, moved to HSE06's gap, without excitons, local fields, phonons or spin–orbit coupling", "program": "dft", "known_error": "In our tests on 54 crystals with direct gaps over 1.2 eV, it missed the refractive index measured below the gap by 3% on average, while Abbe numbers were about a quarter too high, and absorption near the edge was often only half the measured."}, "notes": ["The onsets share the error of HSE06's gap. In our tests on 35 oxides of early transition metals to which it gave over 4 eV, HSE06's gap was always wider than the measured one, mostly an edge of absorption, by 1.0 eV on average.", "Coordinates of k are in the reciprocal axes of the conventional cell.", "The remaining notes are on the crystal's structure and ground state.", "In our tests on thirteen oxides of pentavalent V, the gap in r²SCAN was from 13% narrower than the measured one to 30% wider, and more often wider."], "structure": {"cell": {"a": 8.967, "b": 6.745, "c": 6.49, "beta": 108.62}, "sites": [["Hf", "4i", 0.2147, 0, 0.1036], ["V", "4i", 0.3473, 0, 0.7097], ["O", "4i", 0.2523, 0, 0.4434], ["O", "4i", 0.4573, 0, 0.2341], ["O", "8j", 0.2071, 0.3079, 0.1509], ["F", "4i", 0.0158, 0, 0.8301]], "relaxed_in": "r²SCAN", "starting_structure": "a calculated one from the Alexandria database"}, "values": {"refractive_index_at_long_wavelengths": 2.0, "electronic_permittivity": 4.01, "refractive_index_at_589_nm": 2.06, "refractive_index_at_589_nm_by_polarisation": {"along b": 1.97, "at 3° from a": 2.07, "nearly perpendicular to the ab plane": 2.13}, "birefringence_at_long_wavelengths": 0.146, "birefringence_at_589_nm": 0.161, "abbe_number": 26, "onset_of_direct_absorption_at_1_per_μm_eV": 4.57, "onset_above_band_gap_eV": 0.28, "onset_of_direct_absorption_at_10_per_μm_eV": 4.72, "direct_absorption_at_589_nm_per_μm": 0, "efficiency_of_an_ideal_solar_cell_0.5_μm_thick_by_direct_absorption_percent": 0.0}, "ground_state": {"method": "r²SCAN", "program": "dft", "energy_above_hull_meV_per_atom": 10, "magnetic_order": "none"}, "notes_on_the_results": {"notes": ["Every transition is moved up by 1.16 eV, which makes the least direct gap 4.47 eV, as in HSE06. The band gap in HSE06 is 4.30 eV, and without phonons nothing is absorbed between the two.", "The transition across r²SCAN's least direct gap, at a point near k = (0.03, 0, −0.33), is weak: its Kane energy 2|p|²/m is 0.07 eV, as a mean over polarisations. The first transition at that point whose mean Kane energy is 1 eV or more lies 0.52 eV higher.", "Some polarisation reaches 1 per μm at 4.48 eV, and at 4.67 eV all of them do, a spread of 0.19 eV. The first polarisation lies along b and the last at 21° from c, 90° apart.", "Up to 11 eV, the mean ε₂, smoothed by 0.1 eV, has peaks of 5.4 at 6.8 eV, 4.5 at 7.8 eV and 4.5 at 8.8 eV."]}, "run_times": {"this_property": ["HSE06 single point with band energies (14 atoms, 30 k-points, bands at 7 k-points): 13 s on 16 vCPUs (AMD EPYC).", "r²SCAN single point with independent-particle optics (14 atoms, 100 k-points, 131 bands, k·p interpolation between the k-points): 82 s on 4 vCPUs (AMD EPYC).", "r²SCAN single point with independent-particle optics (14 atoms, 100 k-points, 1 k-point for the optics, 43 empty bands): 22 s on 4 vCPUs (AMD EPYC).", "Together these used 10 vCPU-minutes."]}}